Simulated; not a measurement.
{"formula": "CaSnGe", "space_group": "Cmcm", "property": "band gap", "method": {"name": "HSE06, without phonons or spin–orbit coupling", "program": "dft", "known_error": "In our tests HSE06 closed several narrow gaps, of up to 0.3 eV, and an optical one of 0.75 eV. A zero can also be false where the real crystal has a lower symmetry."}, "values": {"band_gap_eV": 0.0, "band_gap_with_spin_orbit_eV": null}, "structure": {"cell": {"a": 4.294, "b": 17.652, "c": 4.037}, "sites": [["Ca", "4c", 0, 0.0935, 0.25], ["Sn", "4c", 0, 0.2834, 0.25], ["Ge", "4c", 0, 0.455, 0.25]], "relaxed_in": "r²SCAN", "starting_structure": "a calculated one from the Alexandria database"}, "ground_state": {"method": "r²SCAN", "program": "dft", "energy_above_hull_meV_per_atom": 104, "band_gap_eV": 0.0, "band_gap_with_spin_orbit_eV": 0.0, "magnetic_order": "none"}, "notes_on_the_results": {"notes": ["HSE06 with spin–orbit coupling wasn't run, since so plain a metal would have no gap with it either."]}, "run_times": {"this_property": ["HSE06 single point with band energies (6 atoms, 100 k-points, bands at 11 k-points): 20 s on 16 vCPUs (AMD EPYC)."]}}